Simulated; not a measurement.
{"formula": "Sr4NiRh2C5", "space_group": "C2/m", "property": "electric field gradients and quadrupole couplings", "method": {"name": "r²SCAN", "program": "our DFT code", "known_error": "In our tests on 74 crystals, 83 quadrupole couplings of various elements lay typically 10% from the measured ones, and within 25% four times in five, though small ones can be far off."}, "notes": ["The gradients are for atoms at rest. Vzz is the tensor's principal value of largest size. A coupling is the size of eQVzz/h, for the isotope's tabulated quadrupole moment Q (Stone, IAEA, INDC(NDS)-0833, 2021). A site's number counts its element's sites in the structure's order.", "The gradient at Ni is less sure than the known error says. In our repeats of gradients over 0.3 × 10²¹ V/m² that passed our other checks, our DFT code's and VASP's sizes differed by over a quarter at 17 of 48 sites of Ni and 12 of 44 of Ir, against 4% of all others."], "caution": "Some of these results are doubtful; see the notes after them.", "structure": {"cell": {"a": 11.652, "b": 3.871, "c": 10.601, "beta": 111.11}, "sites": [["Sr", "4i", 0.0972, 0, 0.3984], ["Sr", "4i", 0.2553, 0, 0.8392], ["Ni", "2a", 0, 0, 0], ["Rh", "4i", 0.4599, 0, 0.1615], ["C", "2b", 0, 0.5, 0], ["C", "4i", 0.3321, 0, 0.3907], ["C", "4i", 0.3964, 0, 0.3145]], "relaxed_in": "r²SCAN", "starting_structure": "a calculated one from the Open Quantum Materials Database"}, "values": {"sites": {"Sr1": {"Vzz_1e21_V_per_m2": 6.11, "asymmetry": 1.0, "isotope": "87Sr", "quadrupole_coupling_size_MHz": 45.0, "highest_NQR_line_MHz": 6.86}, "Sr2": {"Vzz_1e21_V_per_m2": -9.59, "asymmetry": 0.21, "isotope": "87Sr", "quadrupole_coupling_size_MHz": 70.8, "highest_NQR_line_MHz": 11.8}, "Ni": {"Vzz_1e21_V_per_m2": -4.59, "asymmetry": 0.64, "Vzz_axis": "at 90° to its shortest bond (to C)", "isotope": "61Ni", "quadrupole_coupling_size_MHz": 18.0, "highest_NQR_line_MHz": 9.6}, "Rh": {"Vzz_1e21_V_per_m2": -19.7, "asymmetry": 0.47}, "C1": {"Vzz_1e21_V_per_m2": -3.37, "asymmetry": 0.8}, "C2": {"Vzz_1e21_V_per_m2": -4.88, "asymmetry": 0.05}, "C3": {"Vzz_1e21_V_per_m2": -5.59, "asymmetry": 0.03}}}, "ground_state": {"method": "r²SCAN", "program": "our DFT code", "energy_above_hull_meV_per_atom": 17, "magnetic_order": "none"}, "notes_on_the_results": {"notes": ["By Löwdin's projections, Ni's d orbitals hold 8.77 electrons, and dxy + dx²−y² − (dxz + dyz)/2 − dz² is −0.16, with z along the axis of Vzz. These counts move charge from anions to cations, so they compare only between sites with like neighbours, and to about 0.03 electron. A positive imbalance makes Vzz more positive, but uneven p orbitals, which aren't counted, often outweigh it.", "At Sr1, Sr2, Rh, C1, C2 and C3, a coarser mesh of k-points may change the gradient by up to a quarter, or by 0.04 × 10²¹ V/m² where it is small.", "Where the asymmetry is near 1, Vzz's sign and axis say little."]}, "run_times": {"this_property": ["Our DFT code, r²SCAN single point with electric field gradients, 2 runs (12 atoms): 16 s (432 k-points) and 27 s (960 k-points) on 16 vCPUs (AMD EPYC).", "Our DFT code, r²SCAN single point (12 atoms, 432 k-points): 21 s on 16 vCPUs (AMD EPYC).", "Together these used 17 vCPU-minutes."]}}